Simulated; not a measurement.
{"formula": "Y3AgS", "space_group": "Pnma", "property": "electric field gradients and quadrupole couplings", "method": {"name": "r²SCAN+rVV10", "program": "dft", "known_error": "In our tests on 74 crystals, 83 quadrupole couplings of various elements lay typically 10% from the measured ones, and within 25% four times in five, though small ones can be far off."}, "notes": ["The gradients are for atoms at rest. Vzz is the tensor's principal value of largest size. A coupling is the size of eQVzz/h, for the isotope's tabulated quadrupole moment Q (Stone, IAEA, INDC(NDS)-0833, 2021). A site's number counts its element's sites in the structure's order."], "caution": "Some of these results are doubtful; see the notes after them.", "structure": {"cell": {"a": 8.97, "b": 3.83, "c": 14.699}, "sites": [["Y", "4c", 0.0122, 0.25, 0.1086], ["Y", "4c", 0.1619, 0.25, 0.5439], ["Y", "4c", 0.3176, 0.25, 0.7901], ["Ag", "4c", 0.4074, 0.25, 0.192], ["S", "4c", 0.1779, 0.25, 0.9537]], "relaxed_in": "r²SCAN+rVV10", "starting_structure": "a calculated one from the Alexandria database"}, "values": {"sites": {"Y1": {"Vzz_1e21_V_per_m2": -2.06, "asymmetry": 0.07}, "Y2": {"Vzz_1e21_V_per_m2": 2.13, "asymmetry": 0.08}, "Y3": {"Vzz_1e21_V_per_m2": -2.38, "asymmetry": 0.52}, "Ag": {"Vzz_1e21_V_per_m2": -7.9, "asymmetry": 0.74}, "S": {"Vzz_1e21_V_per_m2": -0.68, "asymmetry": 0.7, "Vzz_axis": "along c", "isotope": "33S", "quadrupole_coupling_size_MHz": 1.15, "highest_NQR_line_MHz": 0.617}}}, "ground_state": {"method": "r²SCAN+rVV10", "program": "dft", "energy_above_hull_meV_per_atom": 34, "magnetic_order": "none"}, "notes_on_the_results": {"notes": ["By Löwdin's projections, S's p orbital along the axis of Vzz holds 1.56 electrons, and the two across it 1.56 each on average. These counts move charge from anions to cations, so they compare only between sites with like neighbours, and to about 0.03 electron. In our tests an imbalance of under 0.2 electron followed the gradient poorly.", "At Y1, Y2, Y3 and Ag, a coarser mesh of k-points may change the gradient by up to a quarter, or by 0.04 × 10²¹ V/m² where it is small."]}, "run_times": {"this_property": ["r²SCAN+rVV10 single point with electric field gradients, 2 runs (20 atoms): 17 s (168 k-points) and 33 s (360 k-points) on 16 vCPUs (AMD EPYC).", "r²SCAN+rVV10 single point (20 atoms, 168 k-points): 39 s on 16 vCPUs (AMD EPYC).", "Together these used 24 vCPU-minutes."]}}